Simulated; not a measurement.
{"formula": "Sr3Pd2Cu", "space_group": "Pnma", "property": "Bader charges", "method": {"name": "r²SCAN, with Bader's analysis of the density", "program": "our DFT code", "known_error": "In our tests on over 100 crystals, our DFT code's and VASP's mean charges of an element differed by 0.01 e in the median, and by about 0.3 e at most, in perchlorates, where our DFT code's match a calculation with all the electrons."}, "notes": ["Sites are numbered by element in the order of the structure's list, and are given only where an element's atoms differ by 0.05 e or more.", "A Bader charge is not an oxidation state: in a salt it's usually smaller, and in an alloy it also counts how the atoms share the space.", "Our own script averages the atoms' charges, and gives any maximum of the density on a bond between two like atoms of a non-metal or metalloid to those atoms.", "Electrons between the atoms, as in an electride, count as an atom's unless the density has a maximum there."], "values": {"mean_charges_e": {"Sr": 1.26, "Pd": -1.59, "Cu": -0.6}, "charges_of_unlike_sites_e": {"Pd1": -1.74, "Pd2": -1.45}, "mean_basin_volumes_Å3": {"Sr": 22.4, "Pd": 38.6, "Cu": 22.4}}, "structure": {"cell": {"a": 12.252, "b": 4.384, "c": 12.415}, "sites": [["Sr", "4c", 0.0602, 0.25, 0.1241], ["Sr", "4c", 0.2049, 0.25, 0.8057], ["Sr", "4c", 0.3824, 0.25, 0.0557], ["Pd", "4c", 0.3011, 0.25, 0.486], ["Pd", "4c", 0.4673, 0.25, 0.8159], ["Cu", "4c", 0.1269, 0.25, 0.3689]], "relaxed_in": "r²SCAN", "starting_structure": "a calculated one from the Alexandria database"}, "ground_state": {"method": "r²SCAN", "program": "our DFT code", "energy_above_hull_meV_per_atom": 18, "magnetic_order": "none"}, "run_times": {"this_property": ["Our DFT code, r²SCAN single point with Bader charges (24 atoms, 144 k-points): 75 s on 16 vCPUs (Intel Xeon)."]}}